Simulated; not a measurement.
{"film": "amorphous In–Zn oxide (In:Zn = 1:5)", "defect": "an oxygen vacancy", "method": "Plane-wave PAW DFT in VASP 6.6.1, with the potentials In_d, Ga_d_GW, Zn, O and H, at 450 eV, in a periodic amorphous cell of about 72 metal atoms, made self-consistent at the one k-point (¼, ¼, ¼). Each run begins with a rough one in PBEsol, which in a charged cell gives a BRMIX warning, as it starts from neutral atoms. Every run is a single point at a structure that r²SCAN relaxed in our DFT code, in a cell that a learned potential had quenched. A defect's structure is a minimum from a search about one site. It needn't be the lowest there, nor its charge the stable one. The cell has one defect for about 100 O, and a uniform background cancels any charge. Its O are matched to the perfect film's by the least movement, which also names any vacant site, and a distance from the defect is from the nearest of that site and its H. r²SCAN and LAK are meta-GGAs, and HSE06 is a screened hybrid. A quadrupole coupling, as NMR sees it, is C_Q = eQV_zz/h, where V_zz is the largest principal value in size of the electric field gradient at the nucleus, with the atoms at rest and no spin. η is that tensor's asymmetry, from 0 to 1, and near 1 the sign of C_Q means little. Q is 2.85783 for ²H, −25.58 for ¹⁷O, 772 for ¹¹⁵In, 107 for ⁷¹Ga and 122 for ⁶⁷Zn, in mb (Pyykkö, Mol. Phys. 116, 1328, 2018), the last good to 8%. The cores are frozen, so their polarisation is left out. The atoms described are any H, any hydroxyl's O, the nearest metal to any H on metal and, where electrons are trapped, the nearby metal or pair of metals whose spheres gain most s electrons in r²SCAN. Beside an H, those must also match the metals that hold the electrons in our DFT code. If that leaves no O or no metal, the most changed one is added, which is that within 4 Å whose 1s level the defect moves most, up or down. In, Ga and Zn count as bonded to O within 2.65, 2.35 and 2.5 Å, and to H within 2.45, 2.2 and 2.25, and H to O within 1.3.", "film's_making": "The film is modelled by 6 cubic, periodic and stoichiometric cells of 150 atoms, with no surface and no hydrogen of their own. A learned potential cooled each from a melt, at 30 K/ps from 1,900 to 700 K, at no pressure. Most compositions were cooled more slowly, but those like this one then tend to crystallise. 2 more of this film's cells were dropped for beginning to crystallise. r²SCAN relaxed the cells to zero pressure, though a cube keeps a shear stress of about 1 GPa, and aged them: it put a vacancy (neutral, and +2) or a proton at each O, or a hydride beside each metal atom, relaxed, undid that and relaxed again, and kept any form that was over 0.04 eV lower with no O–O or metal–metal bond. A wider search can still find lower ones. A sputtered or ALD film isn't made so, and its structure may differ.", "known_errors": "Against PySCF's r²SCAN with all electrons in 11 small molecules, the gradients at In, Ga and Zn were on average 10 to 12% too small with the usual potentials, and 2 to 4% with semicore ones, which free the next s and p shells. With either they were about 4% too small at O, and 3% too large at H. In four cells of amorphous InGaZnO₄, semicore potentials raised In's by 10%, Ga's by 9% and Zn's by 4%. No value here is corrected for that. In five defects' cells with the usual potentials, a cutoff of 600 eV or four k-points moved an element's in r²SCAN by under 1% on average. No larger cell was tried, and no second code has repeated a film.", "lab_check": "Against seven measured couplings of Zn, Ga and O in crystalline oxides and hydroxides, r²SCAN's median miss was 20%, which misses our bar of 15%, LAK's 20% and HSE06's 18%. r²SCAN's were 20 to 26% too small at three Ga, 43% at the one Zn, and up to 17% too large at three O. With semicore potentials, which we tried afterwards, its median miss was 18%. We found none at In or H, or in a film.", "series": "Quadrupole couplings: oxygen vacancies in amorphous In–Zn oxide (In:Zn = 1:5)", "cell": {"name": "cell 3, site 128", "atoms_with_no_defect": "In12 Zn60 O78", "side_Å": 12.24, "film's_density_g/cm³": 5.92}, "charge": "+2", "metals_about_the_vacant_site_in_the_perfect_film": "In2Zn2", "atoms_within_4_Å_of_the_defect_or_described_below,_by_their_numbers_in_this_cell,_xyz_in_Å": "the vacant site: 0.00 0.00 0.00; Zn 31: 0.61 1.93 0.14; O 105: -0.68 1.87 -1.41; In 11: -2.29 0.73 -0.41; O 112: 1.18 1.29 1.85; Zn 48: 0.26 -1.84 1.79; O 86: -2.01 1.34 1.54; O 80: 0.86 -1.64 -2.21; In 2: 2.43 -0.29 -1.55; O 107: 2.17 1.73 -1.00; O 145: 2.81 -1.24 0.31; O 99: -1.58 -1.74 2.17; O 100: -2.23 -0.24 -2.30; Zn 44: 2.62 -0.20 2.01; O 118: 0.51 -3.27 0.59; Zn 41: -0.06 -3.11 -1.28; Zn 19: -0.43 1.96 2.76; Zn 25: -0.81 -1.17 -3.26; Zn 40: -2.26 -0.09 2.92; O 87: 1.43 -1.29 3.17; Zn 56: -1.48 1.45 -3.22; O 135: -3.71 -0.95 0.09; O 72: 0.17 3.81 0.44; O 76: -2.06 -3.16 -0.94; Zn 14: -2.84 -2.61 0.80", "nuclei": [{"nucleus": "¹⁷O of atom 105", "is": "the most changed O within 4 Å", "neighbours_(and_how_many_O_each_metal_has)": "Zn at 1.99 Å (4 O), Zn at 2.02 Å (4 O), Zn at 2.02 Å (4 O), In at 2.21 Å (5 O)", "from_the_defect_Å": 2.44, "in_the_perfect_film": "Zn at 1.90 Å (4 O), Zn at 1.90 Å (4 O), In at 2.09 Å (6 O)", "moved_from_there_Å": 1.02, "in_the_perfect_film_in_r²SCAN": {"C_Q_MHz": 2.55, "η": 0.64}, "C_Q_MHz": {"r²SCAN": 3.61, "LAK": -3.38, "HSE06": 3.81}, "η": {"r²SCAN": 0.93, "LAK": 0.98, "HSE06": 0.91}}, {"nucleus": "⁶⁷Zn of atom 48", "is": "the most changed metal within 4 Å", "neighbours": "O at 1.88, 1.89 and 1.89 Å; nearest metal Zn at 2.74 Å", "from_the_defect_Å": 2.58, "in_the_perfect_film": "O at 1.98, 1.98, 1.99 and 2.00 Å; nearest metal Zn at 2.94 Å", "moved_from_there_Å": 0.6, "in_the_perfect_film_in_r²SCAN": {"C_Q_MHz": 6.4, "η": 0.91}, "C_Q_MHz": {"r²SCAN": 53.7, "LAK": 54.7, "HSE06": 54.4}, "η": {"r²SCAN": 0.11, "LAK": 0.11, "HSE06": 0.12}}], "other_atoms_within_4_Å": {"columns": "the atom (and its neighbours), its distance from the defect in Å, C_Q in MHz in the perfect film in r²SCAN, the same here in r²SCAN, LAK and HSE06, and η here in r²SCAN", "rows": ["Zn 31 (4 O) 2.03 19.8 24.4 24.8 24.9 0.48", "In 11 (5 O) 2.44 350 -277 -275 -296 0.91", "O 112 (Zn4) 2.54 3.00 2.17 2.12 2.21 0.42", "O 86 (InZn3) 2.87 -2.52 -3.08 -2.88 -3.28 0.28", "O 80 (InZn3) 2.89 -2.67 -3.15 -2.94 -3.37 0.77", "In 2 (5 O) 2.90 246 209 206 218 0.47", "O 107 (In2Zn2) 2.95 -2.13 1.97 1.96 1.97 0.89", "O 145 (InZn3) 3.09 2.46 2.26 2.14 2.35 0.17", "O 99 (Zn4) 3.20 -2.16 -1.45 -1.47 -1.44 0.86", "O 100 (InZn3) 3.21 -2.19 2.19 2.03 2.31 0.84", "Zn 44 (4 O) 3.31 30.4 18.3 18.7 18.8 0.77", "O 118 (Zn4) 3.36 1.57 1.89 1.85 1.92 0.33", "Zn 41 (4 O) 3.36 16.0 13.5 13.8 13.8 0.19", "Zn 19 (4 O) 3.41 -21.1 22.2 22.6 22.6 0.49", "Zn 25 (4 O) 3.56 10.6 10.3 10.6 10.8 0.34", "Zn 40 (4 O) 3.70 -10.6 -12.1 -12.4 -12.6 0.67", "O 87 (Zn4) 3.71 -0.88 -2.32 -2.26 -2.38 0.53", "Zn 56 (4 O) 3.83 20.1 20.5 21.0 20.9 0.70", "O 135 (InZn3) 3.83 2.63 -2.33 -2.20 -2.42 0.76", "O 72 (InZn3) 3.84 2.55 2.53 2.43 2.59 0.27", "O 76 (InZn3) 3.89 1.66 1.57 1.52 1.52 0.31", "Zn 14 (4 O) 3.93 -17.2 -17.3 -17.6 -18.0 0.78"]}, "run_times": ["r²SCAN ground state, with core levels and field gradients, in VASP, 2 runs (149 to 150 atoms): 383 to 548 s each on 16 vCPUs (AMD EPYC).", "LAK ground state, with core levels and field gradients, in VASP (149 atoms): 390 s on 16 vCPUs (AMD EPYC).", "HSE06 ground state, with core levels and field gradients, in VASP (149 atoms): 1,425 s on 16 vCPUs (AMD EPYC)."]}